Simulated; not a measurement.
{"material": "amorphous Al₄₁Hf₃₅Ba₂₄ oxide", "family": "amorphous high-κ oxides", "design": {"base": "Al", "second": "Hf", "second_percent": 35, "third": "Ba", "third_percent": 24, "fourth": null, "fourth_percent": 0, "nitrogen": 0}, "nominal_atomic_percent": {"Al": 16.05, "Ba": 9.39, "Hf": 13.7, "O": 60.86}, "method": "One cell of this glass, which learned potentials quenched from the melt and DFT then relaxed. One cell's values scatter about the glass's. Springs kept the hot anions from pairing. So fast a quench leaves more disorder than a real glass has, and the composition may really crystallise or unmix. VASP then calculated the cells in r²SCAN+rVV10 at one k-point, without spin. A cell counts as relaxed if no force is over 0.15 eV/Å. A learned potential proposes how the ions follow a strain or a field, and directions in which it slides are pinned. That can leave one cell's modulus a fifth too high. The moduli are Voigt's averages, an upper bound. Neighbours are counted within 1.32 times the cation's usual distance to its three nearest anions, and their means are over the cations. The mean bond length averages each kind of bond's median. The formation energy is from the elements' crystals and molecules, whose runs had their own cutoff and k-meshes, with no correction. The electrons' responses are plain r²SCAN's. The spectrum is of independent electrons on a finer mesh, with the empty bands raised by HSE06's shift. Tauc's line is fitted where α is 30,000 to 200,000 per cm, and no gap is given where it ends well below the cells' lowest transitions. The index is at 633 nm, from ε∞ in a finite field, with that spectrum's dispersion.", "check_against_measurements": {"summary": "Against measurements on dense films and bulk glasses of oxides and oxynitrides, this method's mean error, and its root-mean-square error in a change, were: density 1% low and 5% (45 cases); Young's modulus 18% low and 21% (29 cases); index 1% high and 3% (34 cases); dielectric constant κ 3% low and 37% (76 cases); Tauc gap 13% low and 23% (31 cases, and 1 with no value). Over amorphous materials of all sorts, they were 1% high and 2% for 50 bond lengths, and 1% high and 13% for 53 coordination numbers. No formation energy or thermal conductivity was compared.", "properties": {"density": {"bar": "met", "least_change_taken_as_resolved": "12%"}, "Young's modulus": {"bar": "missed, with an error in a change of 21% (23% among films), against a bar of 11% and 64% for predicting no change", "least_change_taken_as_resolved": "26%"}, "refractive index": {"bar": "missed, with an error in a change of 4.1% among films, against a bar of 3.5% and 19% for predicting no change", "least_change_taken_as_resolved": "7%"}, "dielectric constant κ": {"bar": "missed, with an error in a change of 37% (45% among films), against a bar of 15% and 90% for predicting no change", "least_change_taken_as_resolved": "57%"}, "Tauc gap": {"bar": "missed, with an error in a change of 23%, against a bar of 9% and 39% for predicting no change", "least_change_taken_as_resolved": "26%"}, "mean bond length": {"bar": "missed, with an error in a change of 2.7% among films, against a bar of 2% and 22% for predicting no change", "least_change_taken_as_resolved": "4%"}, "mean coordination number": {"bar": "missed, with an error in a change of 13% (15% among films), against a bar of 10% and 69% for predicting no change", "least_change_taken_as_resolved": "17%"}}}, "atoms_in_the_cell": {"Al": 16, "Ba": 9, "Hf": 14, "O": 61}, "density_g_per_cm3": 5.805, "youngs_modulus_gpa": 92.119, "mean_coordination": 5.667, "mean_bond_length_angstrom": 2.246, "formation_energy_ev_per_atom": -3.443, "static_dielectric_constant": 11.373, "refractive_index": 1.807, "tauc_gap_ev": 5.646, "bulk_modulus_gpa": 76.461, "shear_modulus_gpa": 35.452, "electronic_dielectric_constant": 3.191, "hse06_gap_between_levels_at_gamma_ev": 5.177, "failures": [], "structure_from_the_learned_potential": {"cubic_cell_side_angstrom": 11.391, "positions_angstrom": {"Al": [[3.048, 1.851, 1.837], [7.807, 1.367, 0.217], [6.758, 2.122, 5.117], [11.319, 1.457, 6.305], [1.57, 11.044, 8.007], [1.588, 9.95, 1.01], [0.589, 8.32, 3.402], [9.056, 0.033, 5.066], [6.9, 10.345, 9.984], [4.537, 6.268, 10.719], [3.884, 9.404, 6.654], [9.45, 5.744, 7.964], [5.846, 2.519, 2.399], [5.805, 7.893, 8.541], [11.201, 9.918, 9.873], [3.312, 7.108, 4.459]], "Ba": [[1.216, 4.388, 4.255], [4.516, 1.773, 10.117], [4.848, 10.625, 2.817], [2.533, 6.431, 7.999], [3.572, 1.52, 5.741], [8.026, 2.194, 8.109], [9.161, 9.909, 1.825], [10.561, 8.589, 6.279], [5.99, 5.447, 5.676]], "Hf": [[4.068, 5.306, 2.2], [0.898, 3.366, 8.365], [10.357, 4.889, 10.752], [1.288, 7.153, 0.198], [9.353, 2.701, 2.536], [0.053, 1.396, 0.236], [9.427, 4.348, 5.54], [0.514, 0.514, 3.432], [9.381, 6.126, 2.288], [6.501, 7.392, 2.284], [6.959, 10.032, 6.503], [3.527, 9.674, 10.225], [8.701, 7.596, 10.313], [2.113, 4.013, 0.021]], "O": [[10.049, 4.535, 3.571], [10.617, 4.53, 8.677], [2.563, 10.557, 6.639], [2.525, 3.478, 9.462], [3.542, 5.353, 4.249], [9.509, 1.616, 0.67], [8.164, 4.819, 7.046], [0.997, 1.696, 4.974], [9.479, 7.455, 8.431], [2.693, 11.182, 9.337], [5.569, 1.666, 3.922], [7.573, 0.701, 5.762], [0.43, 9.724, 8.253], [5.125, 10.356, 5.812], [9.458, 4.333, 1.129], [1.187, 9.195, 10.814], [5.884, 2.897, 6.402], [7.447, 2.074, 1.844], [7.729, 6.295, 3.45], [2.851, 3.575, 2.14], [10.622, 6.666, 0.351], [11.189, 0.249, 10.096], [7.03, 2.136, 10.295], [11.376, 2.262, 2.324], [10.438, 7.545, 3.125], [8.153, 7.252, 0.988], [0.157, 3.219, 10.728], [4.591, 7.347, 3.214], [3.755, 7.763, 6.008], [1.012, 1.377, 7.707], [3.993, 4.689, 11.314], [6.619, 8.121, 7.02], [1.375, 8.443, 1.852], [5.631, 4.239, 2.582], [1.588, 7.359, 4.422], [9.822, 9.17, 10.618], [5.161, 6.36, 9.083], [0.275, 9.969, 3.934], [6.93, 8.502, 9.834], [2.126, 1.911, 0.333], [10.42, 2.937, 6.481], [7.26, 10.809, 8.311], [8.103, 3.086, 4.42], [4.298, 8.892, 8.356], [0.406, 11.126, 1.438], [10.33, 0.082, 6.232], [3.254, 10.239, 0.772], [6.817, 9.242, 2.49], [8.471, 9.762, 5.204], [8.702, 5.572, 9.879], [1.765, 4.241, 6.914], [4.72, 1.633, 1.377], [5.22, 10.601, 10.341], [7.72, 11.03, 11.352], [2.521, 0.718, 3.052], [10.373, 5.91, 6.305], [5.288, 6.627, 0.855], [1.06, 5.565, 10.331], [9.668, 0.762, 3.573], [3.159, 7.474, 10.597], [2.044, 5.785, 1.402]]}}, "structure_relaxed_by_dft": {"cubic_cell_side_angstrom": 11.373, "positions_angstrom": {"Al": [[3.045, 1.854, 1.829], [7.797, 1.355, 0.232], [6.741, 2.111, 5.12], [11.296, 1.451, 6.301], [1.574, 11.022, 7.989], [1.588, 9.929, 1.009], [0.589, 8.298, 3.398], [9.049, 0.018, 5.056], [6.895, 10.324, 9.975], [4.53, 6.252, 10.686], [3.888, 9.388, 6.643], [9.438, 5.731, 7.966], [5.836, 2.524, 2.395], [5.81, 7.879, 8.518], [11.175, 9.913, 9.855], [3.312, 7.09, 4.457]], "Ba": [[1.211, 4.38, 4.235], [4.515, 1.784, 10.09], [4.825, 10.608, 2.831], [2.493, 6.43, 7.976], [3.553, 1.523, 5.727], [8.012, 2.207, 8.095], [9.159, 9.883, 1.832], [10.567, 8.566, 6.266], [5.98, 5.467, 5.683]], "Hf": [[4.057, 5.319, 2.183], [0.885, 3.344, 8.35], [10.33, 4.881, 10.728], [1.273, 7.153, 0.182], [9.335, 2.699, 2.537], [0.06, 1.399, 0.235], [9.408, 4.341, 5.535], [0.507, 0.52, 3.422], [9.353, 6.11, 2.286], [6.487, 7.386, 2.278], [6.959, 10.018, 6.482], [3.529, 9.653, 10.21], [8.707, 7.587, 10.311], [2.106, 4.014, 0.02]], "O": [[10.025, 4.527, 3.568], [10.579, 4.491, 8.666], [2.559, 10.531, 6.618], [2.515, 3.481, 9.441], [3.54, 5.341, 4.238], [9.497, 1.612, 0.676], [8.145, 4.831, 7.033], [0.979, 1.706, 4.965], [9.562, 7.434, 8.456], [2.698, 11.165, 9.315], [5.551, 1.676, 3.919], [7.566, 0.687, 5.744], [0.439, 9.7, 8.245], [5.121, 10.343, 5.797], [9.439, 4.327, 1.126], [1.179, 9.185, 10.794], [5.872, 2.863, 6.426], [7.437, 2.065, 1.854], [7.707, 6.285, 3.454], [2.837, 3.578, 2.125], [10.578, 6.668, 0.341], [11.161, 0.265, 10.065], [7.03, 2.132, 10.289], [11.364, 2.263, 2.311], [10.425, 7.518, 3.122], [8.126, 7.242, 0.987], [0.157, 3.218, 10.701], [4.578, 7.342, 3.208], [3.76, 7.741, 6.006], [1.023, 1.368, 7.687], [3.989, 4.678, 11.29], [6.628, 8.1, 6.998], [1.358, 8.422, 1.844], [5.62, 4.243, 2.566], [1.588, 7.341, 4.423], [9.799, 9.182, 10.618], [5.152, 6.348, 9.05], [0.28, 9.95, 3.923], [6.934, 8.483, 9.812], [2.124, 1.906, 0.328], [10.393, 2.923, 6.492], [7.249, 10.79, 8.299], [8.077, 3.084, 4.428], [4.307, 8.888, 8.341], [0.409, 11.11, 1.433], [10.32, 0.068, 6.226], [3.255, 10.211, 0.779], [6.811, 9.235, 2.508], [8.47, 9.73, 5.181], [8.672, 5.568, 9.852], [1.747, 4.229, 6.891], [4.715, 1.641, 1.369], [5.218, 10.584, 10.333], [7.706, 11.001, 11.356], [2.517, 0.731, 3.051], [10.368, 5.89, 6.301], [5.262, 6.632, 0.845], [1.038, 5.561, 10.307], [9.662, 0.76, 3.569], [3.148, 7.458, 10.568], [2.045, 5.787, 1.386]]}}, "run_times": ["melt and quench on the learned potential PET-MAD-S 1.6 (with VASP's single points, to correct its pressure), 6 runs (97 to 102 atoms): 4,627 to 5,818 s each on 4 vCPUs (AMD EPYC).", "r²SCAN+rVV10 relaxation in VASP, 6 runs (97 to 102 atoms): 192 to 704 s each on 16 vCPUs (AMD EPYC, Intel Xeon).", "r²SCAN response to a field in VASP, 4 runs (97 to 102 atoms): 839 to 1,440 s each on 16 vCPUs (AMD EPYC, Intel Xeon).", "r²SCAN+rVV10 force constants in VASP, 4 runs (97 to 102 atoms): 273 to 765 s each on 16 vCPUs (AMD EPYC).", "r²SCAN+rVV10 elastic constants in VASP, 6 runs (97 to 102 atoms): 668 to 1,399 s each on 16 vCPUs (AMD EPYC, Intel Xeon).", "HSE06 levels in VASP, 4 runs (97 to 102 atoms): 159 to 359 s each on 16 vCPUs (AMD EPYC).", "r²SCAN optical spectrum in VASP, 4 runs (97 to 102 atoms): 380 to 1,371 s each on 16 vCPUs (AMD EPYC, Intel Xeon)."]}